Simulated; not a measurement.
{"formula": "Pb3SnBr8", "space_group": "R-3m", "property": "effective masses", "method": {"name": "r²SCAN+rVV10 without spin–orbit coupling or phonons, as the bare bands' conductivity masses, averaged over each edge's carriers at 300 K", "program": "The DFT code and BoltzTraP2 26.3.1", "known_error": "Without spin–orbit coupling, masses in compounds of Tl, Pb, Bi, Po or At can be far off, and in our tests on two lead chalcogenides were about four times the measured ones or more."}, "notes": ["A carrier's mass is the harmonic mean over directions.", "The distance to the next band is the least at one k-point, among the states within 0.1 eV of the edge.", "Spin–orbit coupling on its heavy atoms can change the masses markedly.", "Coordinates of k are in the reciprocal axes of the conventional cell.", "The remaining notes are on the crystal's structure and ground state.", "Without spin–orbit coupling, the gap in r²SCAN+rVV10 of a halide of Tl or Pb is typically about 10% too narrow.", "With spin–orbit coupling a gap in r²SCAN+rVV10 is usually too narrow, so it needn't be nearer the real one than the gap without."], "structure": {"cell": {"a": 8.802, "c": 18.705}, "sites": [["Pb", "9d", 0.5, 0, 0.5], ["Sn", "3b", 0, 0, 0.5], ["Br", "6c", 0, 0, 0.2553], ["Br", "18h", 0.1645, 0.8355, 0.5882]], "relaxed_in": "r²SCAN+rVV10", "starting_structure": "a calculated one from the Alexandria database"}, "values": {"electron_mass_mₑ": 0.5, "electron_masses_by_direction_mₑ": {"in the ab plane": 0.35, "along c": 3.3}, "electron_density_of_states_mass_mₑ": 0.69, "effective_density_of_conduction_states_at_300_K_per_cm3": 1.4e+19, "conduction_bottom_at": "zone-boundary point k = (0, 0, 1.5)", "distance_to_the_next_conduction_band_eV": 0.79, "hole_mass_mₑ": 2.3, "hole_masses_by_direction_mₑ": {"in the ab plane": 2.7, "along c": 1.7}, "hole_density_of_states_mass_mₑ": 7.6, "effective_density_of_valence_states_at_300_K_per_cm3": 5.3e+20, "valence_top_at": "zone-boundary point k = (0, 0.5, 1)", "distance_to_the_next_valence_band_eV": 0.48}, "ground_state": {"method": "r²SCAN+rVV10", "program": "dft", "energy_above_hull_meV_per_atom": 43, "magnetic_order": "none"}, "run_times": {"this_property": ["r²SCAN+rVV10 single point with band energies, 2 runs (12 atoms, 3×3×3 k-mesh): 4 s (bands at 1 k-point) and 22 s (bands at 19 k-points) on 4 vCPUs.", "r²SCAN+rVV10 single point with band energies, 5 runs (12 atoms, 3×3×3 k-mesh): from 8 s (bands at 39 k-points) to 26 s (bands at 320 k-points) on 16 vCPUs, summing to 70 s.", "BoltzTraP2, band interpolation and Boltzmann transport (12 atoms, 3 bands, 408 irreducible k-points): 7 s on 4 vCPUs (Intel Xeon).", "Together these used 21 vCPU-minutes."]}}